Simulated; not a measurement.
{"formula": "CsAlF4", "space_group": "P-62m", "property": "phonon spectrum", "method": {"name": "harmonic phonons by finite displacements in r²SCAN", "program": "The DFT code for the forces and phonopy 4.13 for the interpolation, with our own scripts for the force constants and sums", "known_error": "In our tests of r²SCAN on insulators without moments, the highest optical frequency at Γ, without any longitudinal shift, was typically 1.3% from the measured one (91 crystals) and the entropy at 298 K 1.2% (62), with nine in ten within about 6 and 4%, but one soft polar mode was 30% too low."}, "notes": ["The force constants are from frozen waves at 4 distinct wavevectors, on a superlattice that is at least 7 Å across.", "The LO–TO splitting is from Born charges and ε∞ found by perturbation theory with r²SCAN.", "The optical frequencies at Γ are without the shift of the longitudinal modes.", "On a superlattice under 10 Å across the displacements may be off by 5% or more, since it has few of the long waves on which they rest.", "The sums over the modes are given whether or not the crystal survives to each temperature, and leave out anharmonicity and thermal expansion.", "An instability between the calculated wavevectors could be missed, as could a weak one to a uniform strain.", "The Debye temperature is that of a Debye spectrum with the same mean frequency, and can lie far from the usual one, which rests on the sound waves.", "The dispersion's lines are in the reciprocal axes of the conventional cell, and run from Γ up to the wave that doubles the primitive cell. A point with * is interpolated, which is least sure for the lowest branches, and can make a real mode imaginary. At ζ = 0 the longitudinal modes have their shift for that direction. On a superlattice under 10 Å across, a low mode with * can be off by half or more, as one was in our test of HfVGe.", "The remaining notes are on the crystal's structure and ground state.", "The gap of a halide in r²SCAN is typically 25 to 35% too narrow, by our tests."], "structure": {"cell": {"a": 9.467, "c": 3.717}, "sites": [["Cs", "3f", 0.4305, 0, 0], ["Al", "3g", 0.7828, 0, 0.5], ["F", "3f", 0.7908, 0, 0], ["F", "3g", 0.1546, 0, 0.5], ["F", "6k", 0.1572, 0.7357, 0.5]], "relaxed_in": "r²SCAN", "starting_structure": "a measured one from the Crystallography Open Database"}, "values": {"has_imaginary_modes": false, "highest_frequency_cm-1": 730, "optical_frequencies_at_gamma_cm-1": [51, 51, 55, 55, 65, 69, 80, 88, 96, 96, 118, 118, 157, 157, 180, 180, 200, 203, 203, 208, 216, 239, 244, 244, 245, 245, 250, 289, 289, 298, 298, 314, 322, 369, 369, 388, 407, 407, 425, 491, 529, 529, 538, 574, 574, 634, 634, 650, 676, 676, 695], "highest_longitudinal_frequency_at_gamma_cm-1": 730, "frequencies_at_zone_boundary_cm-1": {"L": [29, 36, 38, 47, 52, 62, 68, 72, 72, 102, 102, 105, 127, 128, 139, 143, 145, 147, 157, 158, 224, 225, 239, 242, 248, 249, 284, 304, 304, 309, 323, 323, 344, 344, 348, 369, 376, 377, 394, 431, 433, 477, 506, 510, 521, 542, 601, 602, 627, 629, 639, 665, 665, 668], "M": [31, 36, 40, 47, 48, 50, 65, 68, 72, 86, 88, 91, 93, 119, 119, 157, 158, 176, 185, 200, 204, 204, 206, 216, 239, 243, 245, 246, 246, 263, 283, 290, 297, 298, 315, 321, 374, 384, 396, 407, 411, 428, 486, 529, 529, 538, 576, 578, 639, 642, 643, 689, 700, 725], "A": [32, 32, 46, 57, 57, 58, 66, 66, 77, 102, 102, 110, 123, 128, 136, 136, 143, 143, 158, 158, 226, 226, 240, 249, 249, 249, 285, 303, 303, 303, 324, 324, 346, 346, 348, 372, 374, 374, 394, 431, 431, 480, 505, 505, 524, 549, 600, 600, 625, 625, 644, 663, 663, 670]}, "dispersion_cm-1": {"(ζ, 0, 0)": {"ζ = 0": [0, 0, 0, 51, 51, 55, 58, 65, 69, 80, 88, 96, 118, 118, 123, 157, 159, 180, 181, 200, 203, 203, 208, 216, 239, 244, 245, 245, 246, 250, 289, 289, 298, 298, 314, 322, 369, 388, 395, 407, 410, 425, 491, 529, 529, 538, 574, 579, 634, 650, 654, 676, 695, 730], "ζ = 1/4*": [21, 23, 34, 48, 50, 51, 63, 66, 70, 76, 89, 95, 113, 118, 119, 157, 158, 178, 183, 200, 203, 204, 208, 216, 239, 243, 244, 245, 245, 257, 287, 289, 298, 298, 315, 321, 372, 386, 396, 407, 410, 427, 489, 529, 529, 538, 575, 578, 635, 646, 649, 683, 697, 728], "ζ = 1/2": [31, 36, 40, 47, 48, 50, 65, 68, 72, 86, 88, 91, 93, 119, 119, 157, 158, 176, 185, 200, 204, 204, 206, 216, 239, 243, 245, 246, 246, 263, 283, 290, 297, 298, 315, 321, 374, 384, 396, 407, 411, 428, 486, 529, 529, 538, 576, 578, 639, 642, 643, 689, 700, 725]}, "(ζ, ζ, 0)": {"ζ = 0": [0, 0, 0, 51, 51, 55, 58, 65, 69, 80, 88, 96, 118, 118, 123, 157, 159, 180, 181, 200, 203, 203, 208, 216, 239, 244, 245, 245, 246, 250, 289, 289, 298, 298, 314, 322, 369, 388, 395, 407, 410, 425, 491, 529, 529, 538, 574, 579, 634, 650, 654, 676, 695, 730], "ζ = 1/3*": [29, 40, 48, 48, 49, 49, 65, 65, 71, 89, 89, 89, 91, 119, 119, 157, 157, 180, 180, 199, 204, 204, 206, 216, 239, 244, 244, 246, 246, 267, 285, 285, 298, 298, 315, 321, 380, 380, 396, 409, 409, 428, 485, 529, 529, 538, 577, 577, 639, 639, 641, 698, 710, 710], "ζ = 1/2": [31, 36, 40, 47, 48, 50, 65, 68, 72, 86, 88, 91, 93, 119, 119, 157, 158, 176, 185, 200, 204, 204, 206, 216, 239, 243, 245, 246, 246, 263, 283, 290, 297, 298, 315, 321, 374, 384, 396, 407, 411, 428, 486, 529, 529, 538, 576, 578, 639, 642, 643, 689, 700, 725]}, "(0, 0, ζ)": {"ζ = 0": [0, 0, 0, 51, 51, 55, 55, 65, 69, 88, 96, 96, 97, 118, 118, 157, 157, 180, 180, 200, 203, 203, 208, 216, 244, 244, 244, 245, 245, 250, 289, 289, 298, 298, 322, 369, 369, 388, 407, 407, 412, 425, 491, 529, 529, 574, 574, 601, 634, 634, 650, 676, 676, 695], "ζ = 1/4*": [36, 36, 56, 63, 63, 66, 80, 80, 85, 96, 96, 99, 124, 124, 139, 159, 159, 161, 166, 166, 187, 202, 202, 245, 245, 248, 252, 270, 270, 307, 313, 313, 317, 353, 353, 381, 392, 392, 403, 403, 409, 461, 483, 483, 485, 580, 597, 597, 631, 631, 646, 669, 669, 686], "ζ = 1/2": [32, 32, 46, 57, 57, 58, 66, 66, 77, 102, 102, 110, 123, 128, 136, 136, 143, 143, 158, 158, 226, 226, 240, 249, 249, 249, 285, 303, 303, 303, 324, 324, 346, 346, 348, 372, 374, 374, 394, 431, 431, 480, 505, 505, 524, 549, 600, 600, 625, 625, 644, 663, 663, 670]}}, "density_of_states": {"bin_width_cm-1": 40, "percent_of_modes": [3, 12, 9, 9, 5, 5, 9, 7, 6, 6, 5, 1, 5, 2, 2, 5, 5, 2, 0]}, "mean_frequency_cm-1": 298, "mean_frequency_by_element_cm-1": {"Cs": 66, "Al": 454, "F": 316}, "debye_temperature_of_the_mean_frequency_K": 571, "widest_gap_cm-1": 22, "branch_groups": [{"branches": 45, "range_cm-1": [0, 529], "kinetic_energy_percent": {"F": 68, "Cs": 20, "Al": 12}}, {"branches": 3, "range_cm-1": [538, 603], "kinetic_energy_percent": {"F": 75, "Al": 25}}, {"branches": 3, "range_cm-1": [625, 654], "kinetic_energy_percent": {"Al": 50, "F": 50}}, {"branches": 3, "range_cm-1": [663, 730], "kinetic_energy_percent": {"Al": 50, "F": 50}}], "zero_point_energy_meV_per_atom": 55.3, "vibrational_free_energy_meV_per_atom": {"50 K": 55, "100 K": 52, "200 K": 37, "298 K": 15, "600 K": -92, "1000 K": -290}, "vibrational_entropy_J_per_K_mol_atoms": {"50 K": 3.4, "100 K": 8.7, "200 K": 18.2, "298 K": 25.7, "600 K": 41.2, "1000 K": 53.5}, "isochoric_heat_capacity_J_per_K_mol_atoms": {"50 K": 5.3, "100 K": 10.4, "200 K": 17.0, "298 K": 20.3, "600 K": 23.5, "1000 K": 24.4}, "isochoric_specific_heat_at_298_K_J_per_g_K": 0.517, "mean_on_site_force_constant_N_per_m": {"Cs": 40, "Al": 386, "F": 145}, "rms_displacement_along_one_axis_at_298_K_Å": {"Cs": 0.14, "Al": 0.082, "F": 0.118}, "rms_displacement_along_one_axis_at_0_K_Å": {"Cs": 0.047, "Al": 0.045, "F": 0.064}, "rms_displacement_by_axis_at_298_K_Å": {"Cs": {"c": 0.107, "perpendicular to c": 0.154}, "Al": {"c": 0.075, "perpendicular to c": 0.085}, "F": {"c": 0.12, "perpendicular to c": 0.116}}}, "ground_state": {"method": "r²SCAN", "program": "dft", "energy_above_hull_meV_per_atom": 0, "magnetic_order": "none"}, "notes_on_the_results": {"notes": ["The zone's boundary is listed only where a wave doubles the cell. The softest mode there has 87% of its kinetic energy on Cs and 13% on F, and moves the atoms mostly perpendicular to c. Cs moves furthest."]}, "run_times": {"this_property": ["r²SCAN single point (18 atoms, 72 k-points): 21 s on 4 vCPUs (AMD EPYC).", "r²SCAN single point, 52 runs: from 9 s (18 atoms, 72 k-points) to 34 s (36 atoms, 36 k-points) on 16 vCPUs (AMD EPYC), summing to 18 min.", "r²SCAN DFPT permittivity and Born charges with their ground state (18 atoms, 54 k-points, further k-points of its own for the field's response): 14 s on 16 vCPUs (AMD EPYC).", "phonopy, phonon spectrum and thermal properties from given force constants (18 atoms): 7 s on 4 vCPUs (Intel Xeon).", "phonopy, phonon density of states from given force constants (18 atoms): 4 s on 4 vCPUs (Intel Xeon).", "phonopy, phonon dispersion from given force constants (18 atoms): 2 s on 4 vCPUs (Intel Xeon).", "Together these used 4.9 vCPU-hours."]}}